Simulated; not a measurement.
{"formula": "YVO4", "space_group": "I4_1/amd", "property": "the electronic and static permittivities, Born charges and optical vibrations at Γ", "method": {"name": "the dielectric response, starting from the crystal as relaxed in revPBE", "program": "our DFT code", "run_in": "revPBE", "as_run": ["Our DFT code calculated the response to a field and the vibrations at Γ by perturbation theory in revPBE, for the relaxed crystal."], "by_quantity": ["birefringence: revPBE, of the electrons alone, at long wavelengths; in size", "refractive index: revPBE, of the electrons alone, at long wavelengths"], "in_general": "Perturbation theory gives the electronic permittivity and, except in most magnets, the Born charges. Where it can't take the ground state's functional, another stands in. Harmonic vibrations give the ions' part. Against measurements, r²SCAN's electronic permittivity was typically 5% off (HSE06's 2%), at worst 31% high or 66% low, and the top frequency 3%. Across 120 crystals, r²SCAN's static permittivity was typically 4% off below 20, and 21% above. Our DFT code gives the electrons' response and force constants. A repeat uses VASP. Our own scripts take slopes where runs give only forces or Berry phases, impose symmetry and sum rules, find the modes, and apply Gonze and Lee's formulas."}, "notes": ["Our DFT code calculated the response to a field and the vibrations at Γ by perturbation theory in revPBE, for the relaxed crystal."], "values": {"electronic_permittivity": 4.16, "static_permittivity": 13.4, "refractive_index": 2.039, "birefringence": 0.213, "lowest_optical_vibration_at_Γ_in_cm⁻¹": 108, "highest_vibration_at_Γ_without_the_longitudinal_shift_in_cm⁻¹": 862, "highest_vibration_at_Γ_with_the_longitudinal_shift_in_cm⁻¹": 913}, "structure": {"origin_choice": 2, "cell": {"a": 7.248, "c": 6.346}, "sites": [["Y", "4a", 0, 0.75, 0.125], ["V", "4b", 0, 0.25, 0.375], ["O", "16h", 0, 0.0667, 0.2015]], "relaxed_in": "revPBE", "starting_structure": "a measured one from the Crystallography Open Database"}, "notes_on_the_results": {"notes": ["Electronic permittivity ε∞, with the ions held: 3.86 in the plane of a and b and 4.75 along c, with a mean of 4.16. Well below the gap and above the vibrations, the mean gives a refractive index of 2.039, and the birefringence is 0.213, with the higher index for a field along c.", "Born charges in e, as means over directions: Y +4.44 (principal values +4.17, +4.17 and +4.97), V +3.70 (principal values +3.25, +3.25 and +4.60), O −2.03 (principal values −3.87, −1.46 and −0.78).", "Static permittivity, with the ions free and the cell held: 11.1 in the plane of a and b and 18.0 along c, with a mean of 13.4. Of the 9.28 that the ions add to the mean, 3.88 comes from the vibration at 204 cm⁻¹ (kinetic energy 52% Y and 42% O), 3.19 from that at 177 cm⁻¹ (46% Y, 29% O and 25% V) and 0.98 from that at 747 cm⁻¹ (66% O and 34% V). The polar vibrations' mean frequency, weighted by what each adds and taken over inverse squares, is 210 cm⁻¹.", "Optical vibrations at Γ, without the longitudinal shift, run from 108 to 862 cm⁻¹, and number 33. The lowest one's kinetic energy is 100% O, and the highest one's 100% O. With the field that a long polar wave brings, the highest frequency in any direction is 913 cm⁻¹, and that vibration's kinetic energy is 66% O and 34% V."]}, "run_times": {"this_calculation": ["Our DFT code, revPBE DFPT Γ-point phonons, permittivity and Born charges with their ground state (12 atoms, 5×5×5 k-mesh, 6×6×6 k-mesh for the field's response in a reduced basis): 43 s on 16 vCPUs (AMD EPYC)."]}}